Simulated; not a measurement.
{"series": "XPS shifts: oxygen vacancies in amorphous In₂O₃", "what_changes": "the site", "about": "These values are gathered from the members' own records, and the series may have further members that aren't given here. A pair of members is compared in the methods that have both. The methods disagree on it if two put it in opposite orders, each by more than any stated margin, and it's otherwise too close to tell if one is within that margin. Signs are counted likewise. A percentage is null where the mean size is within the margin. Agreement between methods doesn't show that they're right.", "quantities": [{"quantity": "the change from the perfect film in the mean initial-state shift of the O within 4 Å of the defect at charge 0, in eV", "methods_and_checks": ["Plane-wave PAW DFT in VASP 6.6.1, with the potentials In_d, Ga_d_GW, Zn, O and H, at 450 eV, in a periodic amorphous cell of about 72 metal atoms, made self-consistent at the one k-point (¼, ¼, ¼). Each run begins with a rough one in PBEsol, which in a charged cell gives a BRMIX warning, as it starts from neutral atoms. Every run is a single point at a structure that r²SCAN relaxed in our DFT code, in a cell that a learned potential had quenched. A defect's structure is a minimum from a search about one site. It needn't be the lowest there, nor its charge the stable one. The cell has one defect for about 100 O, and a uniform background cancels any charge. Its O are matched to the perfect film's by the least movement, which also names any vacant site, and a distance from the defect is from the nearest of that site and its H. r²SCAN and LAK are meta-GGAs, and HSE06 is a screened hybrid. A shift is a core electron's binding energy, as XPS sees it, less its element's mean in the perfect cell. An initial-state shift has no hole, and is that of the depth of r²SCAN's 1s level, for the metals too. A shift with the hole comes from the cost in total energy of taking an electron from one atom's O 1s, In 3d, Ga 2p or Zn 2p shell and out of the cell, while the valence electrons relax, without spin, and the atoms and the other core electrons are held. That cost less the 1s level's depth is set against its mean over eight O, or two atoms of that metal, drawn at random from the perfect cell, and the difference is added to the initial-state shift. A defect's cell is aligned with the perfect one on the levels of the half of the atoms that lie furthest from the defect. The atoms described are any hydroxyl's O, the nearest metal to any H on metal and, where electrons are trapped, the nearby metal or pair of metals whose spheres gain most s electrons in r²SCAN. Beside an H, those must also match the metals that hold the electrons in our DFT code. If that leaves no O or no metal, the most changed one is added, which is that within 4 Å whose 1s level the defect moves most, up or down. In, Ga and Zn count as bonded to O within 2.65, 2.35 and 2.5 Å, and to H within 2.45, 2.2 and 2.25, and H to O within 1.3. An initial-state shift can have the wrong sign beside a defect: in our first 450 or so defects, r²SCAN's hole added 0.4 to 1.0 eV at a hydroxyl, and took 0.3 to 1.0 eV from a metal with trapped electrons, 0.2 ± 0.1 from a hydride's metal and 0.1 ± 0.2 from an O beside a vacancy. Beside a charged defect that was alone, with no free carriers, the shifts would be roughly 0.2 eV higher for each positive charge and lower for each negative one, which can be 100% of them, and that isn't added. The few drawn atoms leave the zero of the shifts with a hole unsure by about 0.04 eV, or 8% of a shift of 0.5 eV. In five defects' cells, a cutoff of 600 eV or four k-points moved r²SCAN's shifts by at most 0.01 eV, or 2% of their mean size. Between gases, such shifts were within about 5% of those of PySCF with all electrons, though each metal had only two or three gases. No larger cell was tried, and no second code has repeated a film. Against hydroxyls' measured O 1s shifts in eight crystalline hydroxides and oxyhydroxides, r²SCAN's were 14% (0.16 eV) off on average, mostly too small, which passes our bar of 25%. LAK's and HSE06's were 12% off. In amorphous InGaZnO₄, ZnGa₂O₄ and ZnAl₂O₄, seven separations of O 1s from a metal's line, less the same in that metal's own oxide, were 92% (0.23 eV) off in r²SCAN, which misses that bar, though the sources themselves scatter by 0.1 to 0.3 eV. The shifts of metal–metal bonds in GaSe and InSe had the right sign and were 33% too small, but are too few for a test. No shift at a vacancy or a hydride was checked."], "members": [{"member": "cell 1, site 115", "r²SCAN": 0.05}, {"member": "cell 1, site 159", "note": "Its form is shallow in r²SCAN, and may ionise in a larger cell. Its form relaxes to another structure in HSE06.", "r²SCAN": 0.08}, {"member": "cell 2, site 110", "r²SCAN": -0.07}, {"member": "cell 2, site 152", "note": "Its form is shallow in r²SCAN, and may ionise in a larger cell.", "r²SCAN": 0.05}, {"member": "cell 2, site 161", "note": "Its form is shallow in r²SCAN, and may ionise in a larger cell.", "r²SCAN": -0.03}, {"member": "cell 2, site 78", "note": "Its form is shallow in r²SCAN, and may ionise in a larger cell.", "r²SCAN": 0.05}, {"member": "cell 3, site 100", "note": "Its form is shallow in r²SCAN, and may ionise in a larger cell.", "r²SCAN": 0.06}, {"member": "cell 3, site 165", "note": "Its form is shallow in r²SCAN, and may ionise in a larger cell. Its form leaves a lasting rearrangement of the film. Its form relaxes to another structure in HSE06.", "r²SCAN": -0.06}, {"member": "cell 3, site 75", "note": "Its form is shallow in r²SCAN, and may ionise in a larger cell. Its form leaves a lasting rearrangement of the film.", "r²SCAN": 0.04}, {"member": "cell 4, site 104", "note": "Its form is shallow in r²SCAN, and may ionise in a larger cell.", "r²SCAN": 0.04}, {"member": "cell 4, site 116", "r²SCAN": 0.01}, {"member": "cell 4, site 148", "r²SCAN": 0.04}, {"member": "cell 5, site 125", "note": "Its form is shallow in r²SCAN, and may ionise in a larger cell."}, {"member": "cell 6, site 127", "note": "Its form relaxes to another structure in HSE06.", "r²SCAN": 0.09}, {"member": "cell 6, site 162", "note": "Its form is shallow in r²SCAN, and may ionise in a larger cell. Its form relaxes to another structure in HSE06.", "r²SCAN": -0.01}, {"member": "cell 6, site 176", "note": "Its form is shallow in r²SCAN, and may ionise in a larger cell. Its form relaxes to another structure in HSE06.", "r²SCAN": 0.2}, {"member": "cell 6, site 78", "r²SCAN": 0.08}, {"member": "cell 7, site 129", "note": "Its form is shallow in r²SCAN, and may ionise in a larger cell."}, {"member": "cell 7, site 157", "note": "Its form is shallow in r²SCAN, and may ionise in a larger cell. Its form leaves a lasting rearrangement of the film."}, {"member": "cell 7, site 78", "note": "Its form is shallow in r²SCAN, and may ionise in a larger cell. Its form leaves a lasting rearrangement of the film."}, {"member": "cell 7, site 91", "note": "Its form is shallow in r²SCAN, and may ionise in a larger cell.", "r²SCAN": 0.06}]}, {"quantity": "the change from the perfect film in the number of the cell's O with an initial-state shift of over +0.8 eV at charge 0", "methods_and_checks": ["Plane-wave PAW DFT in VASP 6.6.1, with the potentials In_d, Ga_d_GW, Zn, O and H, at 450 eV, in a periodic amorphous cell of about 72 metal atoms, made self-consistent at the one k-point (¼, ¼, ¼). Each run begins with a rough one in PBEsol, which in a charged cell gives a BRMIX warning, as it starts from neutral atoms. Every run is a single point at a structure that r²SCAN relaxed in our DFT code, in a cell that a learned potential had quenched. A defect's structure is a minimum from a search about one site. It needn't be the lowest there, nor its charge the stable one. The cell has one defect for about 100 O, and a uniform background cancels any charge. Its O are matched to the perfect film's by the least movement, which also names any vacant site, and a distance from the defect is from the nearest of that site and its H. r²SCAN and LAK are meta-GGAs, and HSE06 is a screened hybrid. A shift is a core electron's binding energy, as XPS sees it, less its element's mean in the perfect cell. An initial-state shift has no hole, and is that of the depth of r²SCAN's 1s level, for the metals too. A shift with the hole comes from the cost in total energy of taking an electron from one atom's O 1s, In 3d, Ga 2p or Zn 2p shell and out of the cell, while the valence electrons relax, without spin, and the atoms and the other core electrons are held. That cost less the 1s level's depth is set against its mean over eight O, or two atoms of that metal, drawn at random from the perfect cell, and the difference is added to the initial-state shift. A defect's cell is aligned with the perfect one on the levels of the half of the atoms that lie furthest from the defect. The atoms described are any hydroxyl's O, the nearest metal to any H on metal and, where electrons are trapped, the nearby metal or pair of metals whose spheres gain most s electrons in r²SCAN. Beside an H, those must also match the metals that hold the electrons in our DFT code. If that leaves no O or no metal, the most changed one is added, which is that within 4 Å whose 1s level the defect moves most, up or down. In, Ga and Zn count as bonded to O within 2.65, 2.35 and 2.5 Å, and to H within 2.45, 2.2 and 2.25, and H to O within 1.3. An initial-state shift can have the wrong sign beside a defect: in our first 450 or so defects, r²SCAN's hole added 0.4 to 1.0 eV at a hydroxyl, and took 0.3 to 1.0 eV from a metal with trapped electrons, 0.2 ± 0.1 from a hydride's metal and 0.1 ± 0.2 from an O beside a vacancy. Beside a charged defect that was alone, with no free carriers, the shifts would be roughly 0.2 eV higher for each positive charge and lower for each negative one, which can be 100% of them, and that isn't added. The few drawn atoms leave the zero of the shifts with a hole unsure by about 0.04 eV, or 8% of a shift of 0.5 eV. In five defects' cells, a cutoff of 600 eV or four k-points moved r²SCAN's shifts by at most 0.01 eV, or 2% of their mean size. Between gases, such shifts were within about 5% of those of PySCF with all electrons, though each metal had only two or three gases. No larger cell was tried, and no second code has repeated a film. Against hydroxyls' measured O 1s shifts in eight crystalline hydroxides and oxyhydroxides, r²SCAN's were 14% (0.16 eV) off on average, mostly too small, which passes our bar of 25%. LAK's and HSE06's were 12% off. In amorphous InGaZnO₄, ZnGa₂O₄ and ZnAl₂O₄, seven separations of O 1s from a metal's line, less the same in that metal's own oxide, were 92% (0.23 eV) off in r²SCAN, which misses that bar, though the sources themselves scatter by 0.1 to 0.3 eV. The shifts of metal–metal bonds in GaSe and InSe had the right sign and were 33% too small, but are too few for a test. No shift at a vacancy or a hydride was checked."], "members": [{"member": "cell 1, site 115", "r²SCAN": 0.0}, {"member": "cell 1, site 159", "note": "Its form is shallow in r²SCAN, and may ionise in a larger cell. Its form relaxes to another structure in HSE06.", "r²SCAN": 0.0}, {"member": "cell 2, site 110", "r²SCAN": 0.0}, {"member": "cell 2, site 152", "note": "Its form is shallow in r²SCAN, and may ionise in a larger cell.", "r²SCAN": 1.0}, {"member": "cell 2, site 161", "note": "Its form is shallow in r²SCAN, and may ionise in a larger cell.", "r²SCAN": 0.0}, {"member": "cell 2, site 78", "note": "Its form is shallow in r²SCAN, and may ionise in a larger cell.", "r²SCAN": 0.0}, {"member": "cell 3, site 100", "note": "Its form is shallow in r²SCAN, and may ionise in a larger cell.", "r²SCAN": 2.0}, {"member": "cell 3, site 165", "note": "Its form is shallow in r²SCAN, and may ionise in a larger cell. Its form leaves a lasting rearrangement of the film. Its form relaxes to another structure in HSE06.", "r²SCAN": 1.0}, {"member": "cell 3, site 75", "note": "Its form is shallow in r²SCAN, and may ionise in a larger cell. Its form leaves a lasting rearrangement of the film.", "r²SCAN": 2.0}, {"member": "cell 4, site 104", "note": "Its form is shallow in r²SCAN, and may ionise in a larger cell.", "r²SCAN": 0.0}, {"member": "cell 4, site 116", "r²SCAN": 0.0}, {"member": "cell 4, site 148", "r²SCAN": 0.0}, {"member": "cell 5, site 125", "note": "Its form is shallow in r²SCAN, and may ionise in a larger cell.", "r²SCAN": 0.0}, {"member": "cell 6, site 127", "note": "Its form relaxes to another structure in HSE06.", "r²SCAN": 0.0}, {"member": "cell 6, site 162", "note": "Its form is shallow in r²SCAN, and may ionise in a larger cell. Its form relaxes to another structure in HSE06.", "r²SCAN": 0.0}, {"member": "cell 6, site 176", "note": "Its form is shallow in r²SCAN, and may ionise in a larger cell. Its form relaxes to another structure in HSE06.", "r²SCAN": 0.0}, {"member": "cell 6, site 78", "r²SCAN": 0.0}, {"member": "cell 7, site 129", "note": "Its form is shallow in r²SCAN, and may ionise in a larger cell.", "r²SCAN": -1.0}, {"member": "cell 7, site 157", "note": "Its form is shallow in r²SCAN, and may ionise in a larger cell. Its form leaves a lasting rearrangement of the film.", "r²SCAN": -1.0}, {"member": "cell 7, site 78", "note": "Its form is shallow in r²SCAN, and may ionise in a larger cell. Its form leaves a lasting rearrangement of the film.", "r²SCAN": 0.0}, {"member": "cell 7, site 91", "note": "Its form is shallow in r²SCAN, and may ionise in a larger cell.", "r²SCAN": -1.0}]}, {"quantity": "the change from the perfect film in the mean initial-state shift of the O within 4 Å of the defect at charge +2, in eV", "methods_and_checks": ["Plane-wave PAW DFT in VASP 6.6.1, with the potentials In_d, Ga_d_GW, Zn, O and H, at 450 eV, in a periodic amorphous cell of about 72 metal atoms, made self-consistent at the one k-point (¼, ¼, ¼). Each run begins with a rough one in PBEsol, which in a charged cell gives a BRMIX warning, as it starts from neutral atoms. Every run is a single point at a structure that r²SCAN relaxed in our DFT code, in a cell that a learned potential had quenched. A defect's structure is a minimum from a search about one site. It needn't be the lowest there, nor its charge the stable one. The cell has one defect for about 100 O, and a uniform background cancels any charge. Its O are matched to the perfect film's by the least movement, which also names any vacant site, and a distance from the defect is from the nearest of that site and its H. r²SCAN and LAK are meta-GGAs, and HSE06 is a screened hybrid. A shift is a core electron's binding energy, as XPS sees it, less its element's mean in the perfect cell. An initial-state shift has no hole, and is that of the depth of r²SCAN's 1s level, for the metals too. A shift with the hole comes from the cost in total energy of taking an electron from one atom's O 1s, In 3d, Ga 2p or Zn 2p shell and out of the cell, while the valence electrons relax, without spin, and the atoms and the other core electrons are held. That cost less the 1s level's depth is set against its mean over eight O, or two atoms of that metal, drawn at random from the perfect cell, and the difference is added to the initial-state shift. A defect's cell is aligned with the perfect one on the levels of the half of the atoms that lie furthest from the defect. The atoms described are any hydroxyl's O, the nearest metal to any H on metal and, where electrons are trapped, the nearby metal or pair of metals whose spheres gain most s electrons in r²SCAN. Beside an H, those must also match the metals that hold the electrons in our DFT code. If that leaves no O or no metal, the most changed one is added, which is that within 4 Å whose 1s level the defect moves most, up or down. In, Ga and Zn count as bonded to O within 2.65, 2.35 and 2.5 Å, and to H within 2.45, 2.2 and 2.25, and H to O within 1.3. An initial-state shift can have the wrong sign beside a defect: in our first 450 or so defects, r²SCAN's hole added 0.4 to 1.0 eV at a hydroxyl, and took 0.3 to 1.0 eV from a metal with trapped electrons, 0.2 ± 0.1 from a hydride's metal and 0.1 ± 0.2 from an O beside a vacancy. Beside a charged defect that was alone, with no free carriers, the shifts would be roughly 0.2 eV higher for each positive charge and lower for each negative one, which can be 100% of them, and that isn't added. The few drawn atoms leave the zero of the shifts with a hole unsure by about 0.04 eV, or 8% of a shift of 0.5 eV. In five defects' cells, a cutoff of 600 eV or four k-points moved r²SCAN's shifts by at most 0.01 eV, or 2% of their mean size. Between gases, such shifts were within about 5% of those of PySCF with all electrons, though each metal had only two or three gases. No larger cell was tried, and no second code has repeated a film. Against hydroxyls' measured O 1s shifts in eight crystalline hydroxides and oxyhydroxides, r²SCAN's were 14% (0.16 eV) off on average, mostly too small, which passes our bar of 25%. LAK's and HSE06's were 12% off. In amorphous InGaZnO₄, ZnGa₂O₄ and ZnAl₂O₄, seven separations of O 1s from a metal's line, less the same in that metal's own oxide, were 92% (0.23 eV) off in r²SCAN, which misses that bar, though the sources themselves scatter by 0.1 to 0.3 eV. The shifts of metal–metal bonds in GaSe and InSe had the right sign and were 33% too small, but are too few for a test. No shift at a vacancy or a hydride was checked."], "members": [{"member": "cell 1, site 115", "note": "Its form leaves a lasting rearrangement of the film."}, {"member": "cell 1, site 159"}, {"member": "cell 1, site 163", "note": "Its form leaves a lasting rearrangement of the film.", "r²SCAN": 0.01}, {"member": "cell 1, site 90", "note": "Its form leaves a lasting rearrangement of the film."}, {"member": "cell 2, site 110", "note": "Its form leaves a lasting rearrangement of the film."}, {"member": "cell 2, site 152"}, {"member": "cell 2, site 161", "r²SCAN": 0.17}, {"member": "cell 2, site 78", "r²SCAN": 0.09}, {"member": "cell 3, site 100", "r²SCAN": 0.2}, {"member": "cell 3, site 153"}, {"member": "cell 3, site 165", "note": "Its form leaves a lasting rearrangement of the film.", "r²SCAN": -0.02}, {"member": "cell 3, site 75", "note": "Its form leaves a lasting rearrangement of the film.", "r²SCAN": 0.1}, {"member": "cell 4, site 104"}, {"member": "cell 4, site 116", "note": "Its form leaves a lasting rearrangement of the film. Its form relaxes to another structure in HSE06."}, {"member": "cell 4, site 143", "r²SCAN": 0.17}, {"member": "cell 4, site 148", "note": "Its form lies over another that a wider search found at its site.", "r²SCAN": 0.23}, {"member": "cell 5, site 125", "note": "Its form lies over another that a wider search found at its site.", "r²SCAN": 0.33}, {"member": "cell 5, site 125, from a later search"}, {"member": "cell 5, site 128"}, {"member": "cell 5, site 153", "r²SCAN": 0.25}, {"member": "cell 5, site 174", "r²SCAN": 0.2}, {"member": "cell 6, site 127", "r²SCAN": 0.26}, {"member": "cell 6, site 162", "r²SCAN": 0.29}, {"member": "cell 6, site 176", "r²SCAN": 0.25}, {"member": "cell 6, site 78", "note": "Its form leaves a lasting rearrangement of the film."}, {"member": "cell 7, site 129", "note": "Its form leaves a lasting rearrangement of the film."}, {"member": "cell 7, site 157", "note": "Its form leaves a lasting rearrangement of the film.", "r²SCAN": 0.03}, {"member": "cell 7, site 78", "r²SCAN": 0.17}, {"member": "cell 7, site 91"}]}, {"quantity": "the change from the perfect film in the number of the cell's O with an initial-state shift of over +0.8 eV at charge +2", "methods_and_checks": ["Plane-wave PAW DFT in VASP 6.6.1, with the potentials In_d, Ga_d_GW, Zn, O and H, at 450 eV, in a periodic amorphous cell of about 72 metal atoms, made self-consistent at the one k-point (¼, ¼, ¼). Each run begins with a rough one in PBEsol, which in a charged cell gives a BRMIX warning, as it starts from neutral atoms. Every run is a single point at a structure that r²SCAN relaxed in our DFT code, in a cell that a learned potential had quenched. A defect's structure is a minimum from a search about one site. It needn't be the lowest there, nor its charge the stable one. The cell has one defect for about 100 O, and a uniform background cancels any charge. Its O are matched to the perfect film's by the least movement, which also names any vacant site, and a distance from the defect is from the nearest of that site and its H. r²SCAN and LAK are meta-GGAs, and HSE06 is a screened hybrid. A shift is a core electron's binding energy, as XPS sees it, less its element's mean in the perfect cell. An initial-state shift has no hole, and is that of the depth of r²SCAN's 1s level, for the metals too. A shift with the hole comes from the cost in total energy of taking an electron from one atom's O 1s, In 3d, Ga 2p or Zn 2p shell and out of the cell, while the valence electrons relax, without spin, and the atoms and the other core electrons are held. That cost less the 1s level's depth is set against its mean over eight O, or two atoms of that metal, drawn at random from the perfect cell, and the difference is added to the initial-state shift. A defect's cell is aligned with the perfect one on the levels of the half of the atoms that lie furthest from the defect. The atoms described are any hydroxyl's O, the nearest metal to any H on metal and, where electrons are trapped, the nearby metal or pair of metals whose spheres gain most s electrons in r²SCAN. Beside an H, those must also match the metals that hold the electrons in our DFT code. If that leaves no O or no metal, the most changed one is added, which is that within 4 Å whose 1s level the defect moves most, up or down. In, Ga and Zn count as bonded to O within 2.65, 2.35 and 2.5 Å, and to H within 2.45, 2.2 and 2.25, and H to O within 1.3. An initial-state shift can have the wrong sign beside a defect: in our first 450 or so defects, r²SCAN's hole added 0.4 to 1.0 eV at a hydroxyl, and took 0.3 to 1.0 eV from a metal with trapped electrons, 0.2 ± 0.1 from a hydride's metal and 0.1 ± 0.2 from an O beside a vacancy. Beside a charged defect that was alone, with no free carriers, the shifts would be roughly 0.2 eV higher for each positive charge and lower for each negative one, which can be 100% of them, and that isn't added. The few drawn atoms leave the zero of the shifts with a hole unsure by about 0.04 eV, or 8% of a shift of 0.5 eV. In five defects' cells, a cutoff of 600 eV or four k-points moved r²SCAN's shifts by at most 0.01 eV, or 2% of their mean size. Between gases, such shifts were within about 5% of those of PySCF with all electrons, though each metal had only two or three gases. No larger cell was tried, and no second code has repeated a film. Against hydroxyls' measured O 1s shifts in eight crystalline hydroxides and oxyhydroxides, r²SCAN's were 14% (0.16 eV) off on average, mostly too small, which passes our bar of 25%. LAK's and HSE06's were 12% off. In amorphous InGaZnO₄, ZnGa₂O₄ and ZnAl₂O₄, seven separations of O 1s from a metal's line, less the same in that metal's own oxide, were 92% (0.23 eV) off in r²SCAN, which misses that bar, though the sources themselves scatter by 0.1 to 0.3 eV. The shifts of metal–metal bonds in GaSe and InSe had the right sign and were 33% too small, but are too few for a test. No shift at a vacancy or a hydride was checked."], "members": [{"member": "cell 1, site 115", "note": "Its form leaves a lasting rearrangement of the film.", "r²SCAN": 3.0}, {"member": "cell 1, site 159", "r²SCAN": 0.0}, {"member": "cell 1, site 163", "note": "Its form leaves a lasting rearrangement of the film.", "r²SCAN": 2.0}, {"member": "cell 1, site 90", "note": "Its form leaves a lasting rearrangement of the film.", "r²SCAN": 1.0}, {"member": "cell 2, site 110", "note": "Its form leaves a lasting rearrangement of the film.", "r²SCAN": 1.0}, {"member": "cell 2, site 152", "r²SCAN": 2.0}, {"member": "cell 2, site 161", "r²SCAN": -1.0}, {"member": "cell 2, site 78", "r²SCAN": 0.0}, {"member": "cell 3, site 100", "r²SCAN": 3.0}, {"member": "cell 3, site 153", "r²SCAN": 1.0}, {"member": "cell 3, site 165", "note": "Its form leaves a lasting rearrangement of the film.", "r²SCAN": 1.0}, {"member": "cell 3, site 75", "note": "Its form leaves a lasting rearrangement of the film.", "r²SCAN": 3.0}, {"member": "cell 4, site 104", "r²SCAN": 0.0}, {"member": "cell 4, site 116", "note": "Its form leaves a lasting rearrangement of the film. Its form relaxes to another structure in HSE06.", "r²SCAN": 1.0}, {"member": "cell 4, site 143", "r²SCAN": 0.0}, {"member": "cell 4, site 148", "note": "Its form lies over another that a wider search found at its site.", "r²SCAN": 1.0}, {"member": "cell 5, site 125", "note": "Its form lies over another that a wider search found at its site.", "r²SCAN": 0.0}, {"member": "cell 5, site 125, from a later search", "r²SCAN": 0.0}, {"member": "cell 5, site 128", "r²SCAN": 1.0}, {"member": "cell 5, site 153", "r²SCAN": 0.0}, {"member": "cell 5, site 174", "r²SCAN": 0.0}, {"member": "cell 6, site 127", "r²SCAN": 1.0}, {"member": "cell 6, site 162", "r²SCAN": 1.0}, {"member": "cell 6, site 176", "r²SCAN": 0.0}, {"member": "cell 6, site 78", "note": "Its form leaves a lasting rearrangement of the film.", "r²SCAN": 0.0}, {"member": "cell 7, site 129", "note": "Its form leaves a lasting rearrangement of the film.", "r²SCAN": -1.0}, {"member": "cell 7, site 157", "note": "Its form leaves a lasting rearrangement of the film.", "r²SCAN": 0.0}, {"member": "cell 7, site 78", "r²SCAN": -1.0}, {"member": "cell 7, site 91", "r²SCAN": -1.0}]}, {"quantity": "the In 3d shift of a metal with a share of the trapped electrons at charge 0, with the hole, in eV", "methods_and_checks": ["Plane-wave PAW DFT in VASP 6.6.1, with the potentials In_d, Ga_d_GW, Zn, O and H, at 450 eV, in a periodic amorphous cell of about 72 metal atoms, made self-consistent at the one k-point (¼, ¼, ¼). Each run begins with a rough one in PBEsol, which in a charged cell gives a BRMIX warning, as it starts from neutral atoms. Every run is a single point at a structure that r²SCAN relaxed in our DFT code, in a cell that a learned potential had quenched. A defect's structure is a minimum from a search about one site. It needn't be the lowest there, nor its charge the stable one. The cell has one defect for about 100 O, and a uniform background cancels any charge. Its O are matched to the perfect film's by the least movement, which also names any vacant site, and a distance from the defect is from the nearest of that site and its H. r²SCAN and LAK are meta-GGAs, and HSE06 is a screened hybrid. A shift is a core electron's binding energy, as XPS sees it, less its element's mean in the perfect cell. An initial-state shift has no hole, and is that of the depth of r²SCAN's 1s level, for the metals too. A shift with the hole comes from the cost in total energy of taking an electron from one atom's O 1s, In 3d, Ga 2p or Zn 2p shell and out of the cell, while the valence electrons relax, without spin, and the atoms and the other core electrons are held. That cost less the 1s level's depth is set against its mean over eight O, or two atoms of that metal, drawn at random from the perfect cell, and the difference is added to the initial-state shift. A defect's cell is aligned with the perfect one on the levels of the half of the atoms that lie furthest from the defect. The atoms described are any hydroxyl's O, the nearest metal to any H on metal and, where electrons are trapped, the nearby metal or pair of metals whose spheres gain most s electrons in r²SCAN. Beside an H, those must also match the metals that hold the electrons in our DFT code. If that leaves no O or no metal, the most changed one is added, which is that within 4 Å whose 1s level the defect moves most, up or down. In, Ga and Zn count as bonded to O within 2.65, 2.35 and 2.5 Å, and to H within 2.45, 2.2 and 2.25, and H to O within 1.3. An initial-state shift can have the wrong sign beside a defect: in our first 450 or so defects, r²SCAN's hole added 0.4 to 1.0 eV at a hydroxyl, and took 0.3 to 1.0 eV from a metal with trapped electrons, 0.2 ± 0.1 from a hydride's metal and 0.1 ± 0.2 from an O beside a vacancy. Beside a charged defect that was alone, with no free carriers, the shifts would be roughly 0.2 eV higher for each positive charge and lower for each negative one, which can be 100% of them, and that isn't added. The few drawn atoms leave the zero of the shifts with a hole unsure by about 0.04 eV, or 8% of a shift of 0.5 eV. In five defects' cells, a cutoff of 600 eV or four k-points moved r²SCAN's shifts by at most 0.01 eV, or 2% of their mean size. Between gases, such shifts were within about 5% of those of PySCF with all electrons, though each metal had only two or three gases. No larger cell was tried, and no second code has repeated a film. Against hydroxyls' measured O 1s shifts in eight crystalline hydroxides and oxyhydroxides, r²SCAN's were 14% (0.16 eV) off on average, mostly too small, which passes our bar of 25%. LAK's and HSE06's were 12% off. In amorphous InGaZnO₄, ZnGa₂O₄ and ZnAl₂O₄, seven separations of O 1s from a metal's line, less the same in that metal's own oxide, were 92% (0.23 eV) off in r²SCAN, which misses that bar, though the sources themselves scatter by 0.1 to 0.3 eV. The shifts of metal–metal bonds in GaSe and InSe had the right sign and were 33% too small, but are too few for a test. No shift at a vacancy or a hydride was checked."], "members": [{"r²SCAN": 0.08, "LAK": 0.06, "HSE06": 0.07}, {"note": "Its form is shallow in r²SCAN, and may ionise in a larger cell. Its form relaxes to another structure in HSE06.", "r²SCAN": -0.07, "LAK": -0.1}, {"note": "Its form is shallow in r²SCAN, and may ionise in a larger cell. Its form relaxes to another structure in HSE06."}, {"LAK": -0.1}, {"r²SCAN": -0.1, "LAK": -0.09}, {"member": "cell 2, site 152, In 3 (4 O)", "note": "Its form is shallow in r²SCAN, and may ionise in a larger cell.", "HSE06": -0.22}, {"member": "cell 2, site 152, In 55 (3 O)", "note": "Its form is shallow in r²SCAN, and may ionise in a larger cell.", "r²SCAN": -0.28, "LAK": -0.33, "HSE06": -0.34}, {"member": "cell 2, site 161, In 43 (3 O)", "note": "Its form is shallow in r²SCAN, and may ionise in a larger cell.", "r²SCAN": -0.34, "LAK": -0.33, "HSE06": -0.38}, {"member": "cell 2, site 78, In 28 (4 O)", "note": "Its form is shallow in r²SCAN, and may ionise in a larger cell.", "r²SCAN": -0.51, "LAK": -0.55, "HSE06": -0.59}, {"member": "cell 3, site 100, In 51 (4 O)", "note": "Its form is shallow in r²SCAN, and may ionise in a larger cell.", "r²SCAN": -0.25, "LAK": -0.31, "HSE06": -0.31}, {"member": "cell 3, site 100, In 54 (4 O)", "note": "Its form is shallow in r²SCAN, and may ionise in a larger cell.", "r²SCAN": -0.29, "HSE06": -0.36}, {"member": "cell 3, site 165, In 43 (4 O)", "note": "Its form is shallow in r²SCAN, and may ionise in a larger cell. Its form leaves a lasting rearrangement of the film. Its form relaxes to another structure in HSE06.", "r²SCAN": -0.43, "LAK": -0.46, "HSE06": -0.58}, {"member": "cell 3, site 75, In 6 (3 O)", "note": "Its form is shallow in r²SCAN, and may ionise in a larger cell. Its form leaves a lasting rearrangement of the film.", "r²SCAN": -0.84, "LAK": -0.94, "HSE06": -0.98}, {"member": "cell 4, site 104, In 25 (5 O)", "note": "Its form is shallow in r²SCAN, and may ionise in a larger cell.", "r²SCAN": -0.36, "LAK": -0.4, "HSE06": -0.46}, {"member": "cell 4, site 104, In 48 (4 O)", "note": "Its form is shallow in r²SCAN, and may ionise in a larger cell.", "r²SCAN": -0.4, "LAK": -0.47, "HSE06": -0.49}, {"r²SCAN": -0.39, "LAK": -0.43, "HSE06": -0.43}, {"LAK": -0.29, "HSE06": -0.28}, {"r²SCAN": -0.41, "LAK": -0.45, "HSE06": -0.45}, {"LAK": -0.3, "HSE06": -0.33}, {"member": "cell 5, site 125, In 39 (5 O)", "note": "Its form is shallow in r²SCAN, and may ionise in a larger cell.", "r²SCAN": -0.48, "LAK": -0.55, "HSE06": -0.58}, {"member": "cell 5, site 125, In 61 (4 O)", "note": "Its form is shallow in r²SCAN, and may ionise in a larger cell.", "r²SCAN": -0.62, "HSE06": -0.72}, {"note": "Its form relaxes to another structure in HSE06.", "r²SCAN": -0.1}, {"note": "Its form relaxes to another structure in HSE06.", "r²SCAN": -0.17, "LAK": -0.2, "HSE06": -0.2}, {"member": "cell 6, site 162, In 18 (5 O)", "note": "Its form is shallow in r²SCAN, and may ionise in a larger cell. Its form relaxes to another structure in HSE06.", "r²SCAN": -0.2, "LAK": -0.25, "HSE06": -0.26}, {"member": "cell 6, site 162, In 53 (4 O)", "note": "Its form is shallow in r²SCAN, and may ionise in a larger cell. Its form relaxes to another structure in HSE06.", "r²SCAN": -0.31, "LAK": -0.34, "HSE06": -0.36}, {"member": "cell 6, site 176, In 60 (4 O)", "note": "Its form is shallow in r²SCAN, and may ionise in a larger cell. Its form relaxes to another structure in HSE06.", "LAK": -0.17}, {"member": "cell 6, site 78, In 58 (4 O)"}, {"member": "cell 6, site 78, In 64 (4 O)", "LAK": -0.2}, {"member": "cell 7, site 129, In 11 (4 O)", "note": "Its form is shallow in r²SCAN, and may ionise in a larger cell.", "r²SCAN": -0.34, "LAK": -0.33, "HSE06": -0.43}, {"member": "cell 7, site 129, In 55 (5 O)", "note": "Its form is shallow in r²SCAN, and may ionise in a larger cell.", "LAK": -0.49, "HSE06": -0.53}, {"member": "cell 7, site 157, In 24 (4 O)", "note": "Its form is shallow in r²SCAN, and may ionise in a larger cell. Its form leaves a lasting rearrangement of the film.", "r²SCAN": -0.06, "LAK": -0.05}, {"member": "cell 7, site 78, In 3 (4 O)", "note": "Its form is shallow in r²SCAN, and may ionise in a larger cell. Its form leaves a lasting rearrangement of the film.", "r²SCAN": -0.49, "HSE06": -0.61}, {"member": "cell 7, site 78, In 68 (4 O)", "note": "Its form is shallow in r²SCAN, and may ionise in a larger cell. Its form leaves a lasting rearrangement of the film.", "r²SCAN": -0.3, "LAK": -0.33, "HSE06": -0.42}, {"member": "cell 7, site 91, In 37 (5 O)", "note": "Its form is shallow in r²SCAN, and may ionise in a larger cell."}, {"member": "cell 7, site 91, In 9 (5 O)", "note": "Its form is shallow in r²SCAN, and may ionise in a larger cell.", "r²SCAN": -0.48, "LAK": -0.51, "HSE06": -0.58}]}, {"quantity": "the In 3d shift of the most changed metal within 4 Å at charge +2, with the hole, in eV", "methods_and_checks": ["Plane-wave PAW DFT in VASP 6.6.1, with the potentials In_d, Ga_d_GW, Zn, O and H, at 450 eV, in a periodic amorphous cell of about 72 metal atoms, made self-consistent at the one k-point (¼, ¼, ¼). Each run begins with a rough one in PBEsol, which in a charged cell gives a BRMIX warning, as it starts from neutral atoms. Every run is a single point at a structure that r²SCAN relaxed in our DFT code, in a cell that a learned potential had quenched. A defect's structure is a minimum from a search about one site. It needn't be the lowest there, nor its charge the stable one. The cell has one defect for about 100 O, and a uniform background cancels any charge. Its O are matched to the perfect film's by the least movement, which also names any vacant site, and a distance from the defect is from the nearest of that site and its H. r²SCAN and LAK are meta-GGAs, and HSE06 is a screened hybrid. A shift is a core electron's binding energy, as XPS sees it, less its element's mean in the perfect cell. An initial-state shift has no hole, and is that of the depth of r²SCAN's 1s level, for the metals too. A shift with the hole comes from the cost in total energy of taking an electron from one atom's O 1s, In 3d, Ga 2p or Zn 2p shell and out of the cell, while the valence electrons relax, without spin, and the atoms and the other core electrons are held. That cost less the 1s level's depth is set against its mean over eight O, or two atoms of that metal, drawn at random from the perfect cell, and the difference is added to the initial-state shift. A defect's cell is aligned with the perfect one on the levels of the half of the atoms that lie furthest from the defect. The atoms described are any hydroxyl's O, the nearest metal to any H on metal and, where electrons are trapped, the nearby metal or pair of metals whose spheres gain most s electrons in r²SCAN. Beside an H, those must also match the metals that hold the electrons in our DFT code. If that leaves no O or no metal, the most changed one is added, which is that within 4 Å whose 1s level the defect moves most, up or down. In, Ga and Zn count as bonded to O within 2.65, 2.35 and 2.5 Å, and to H within 2.45, 2.2 and 2.25, and H to O within 1.3. An initial-state shift can have the wrong sign beside a defect: in our first 450 or so defects, r²SCAN's hole added 0.4 to 1.0 eV at a hydroxyl, and took 0.3 to 1.0 eV from a metal with trapped electrons, 0.2 ± 0.1 from a hydride's metal and 0.1 ± 0.2 from an O beside a vacancy. Beside a charged defect that was alone, with no free carriers, the shifts would be roughly 0.2 eV higher for each positive charge and lower for each negative one, which can be 100% of them, and that isn't added. The few drawn atoms leave the zero of the shifts with a hole unsure by about 0.04 eV, or 8% of a shift of 0.5 eV. In five defects' cells, a cutoff of 600 eV or four k-points moved r²SCAN's shifts by at most 0.01 eV, or 2% of their mean size. Between gases, such shifts were within about 5% of those of PySCF with all electrons, though each metal had only two or three gases. No larger cell was tried, and no second code has repeated a film. Against hydroxyls' measured O 1s shifts in eight crystalline hydroxides and oxyhydroxides, r²SCAN's were 14% (0.16 eV) off on average, mostly too small, which passes our bar of 25%. LAK's and HSE06's were 12% off. In amorphous InGaZnO₄, ZnGa₂O₄ and ZnAl₂O₄, seven separations of O 1s from a metal's line, less the same in that metal's own oxide, were 92% (0.23 eV) off in r²SCAN, which misses that bar, though the sources themselves scatter by 0.1 to 0.3 eV. The shifts of metal–metal bonds in GaSe and InSe had the right sign and were 33% too small, but are too few for a test. No shift at a vacancy or a hydride was checked."], "members": [{"note": "Its form leaves a lasting rearrangement of the film.", "r²SCAN": 0.7}, {"r²SCAN": 0.45, "LAK": 0.47, "HSE06": 0.47}, {"member": "cell 1, site 163, In 68 (5 O)", "note": "Its form leaves a lasting rearrangement of the film.", "r²SCAN": -0.17, "HSE06": -0.17}, {"member": "cell 1, site 90, In 46 (5 O)", "note": "Its form leaves a lasting rearrangement of the film.", "r²SCAN": 0.53, "LAK": 0.55}, {"note": "Its form leaves a lasting rearrangement of the film.", "r²SCAN": 0.68, "HSE06": 0.77}, {"member": "cell 2, site 152, In 3 (5 O)", "r²SCAN": 0.81, "HSE06": 0.9}, {"member": "cell 2, site 161, In 10 (4 O)", "r²SCAN": 0.36, "HSE06": 0.42}, {"member": "cell 2, site 78, In 23 (5 O)", "r²SCAN": 0.17, "HSE06": 0.2}, {"member": "cell 3, site 100, In 51 (5 O)", "r²SCAN": 0.31, "LAK": 0.29}, {"member": "cell 3, site 153, In 35 (5 O)", "r²SCAN": 0.23, "HSE06": 0.26}, {"member": "cell 3, site 165, In 71 (5 O)", "note": "Its form leaves a lasting rearrangement of the film.", "r²SCAN": 0.42, "LAK": 0.41, "HSE06": 0.45}, {"member": "cell 3, site 75, In 50 (4 O)", "note": "Its form leaves a lasting rearrangement of the film.", "r²SCAN": 0.08, "LAK": 0.03, "HSE06": 0.1}, {"member": "cell 4, site 104, In 42 (5 O)", "r²SCAN": 0.23, "LAK": 0.23, "HSE06": 0.26}, {"note": "Its form leaves a lasting rearrangement of the film. Its form relaxes to another structure in HSE06.", "HSE06": 0.6}, {"member": "cell 4, site 143, In 32 (5 O)", "r²SCAN": 0.43, "LAK": 0.42, "HSE06": 0.45}, {"note": "Its form lies over another that a wider search found at its site.", "r²SCAN": 0.47, "LAK": 0.47, "HSE06": 0.5}, {"member": "cell 5, site 125, In 0 (5 O)", "note": "Its form lies over another that a wider search found at its site.", "r²SCAN": 0.06, "LAK": 0.04, "HSE06": 0.09}, {"member": "cell 5, site 125, from a later search, In 8 (5 O)", "r²SCAN": 0.06, "LAK": 0.05, "HSE06": 0.08}, {"member": "cell 5, site 128, In 44 (4 O)", "r²SCAN": 0.59, "LAK": 0.58, "HSE06": 0.68}, {"member": "cell 5, site 153, In 20 (5 O)", "r²SCAN": 0.06, "LAK": 0.03, "HSE06": 0.07}, {"member": "cell 5, site 174, In 41 (5 O)", "LAK": 0.39}, {"r²SCAN": 0.67, "LAK": 0.66, "HSE06": 0.73}, {"member": "cell 6, site 162, In 40 (5 O)", "r²SCAN": 0.59, "LAK": 0.6, "HSE06": 0.65}, {"member": "cell 6, site 176, In 13 (6 O)", "r²SCAN": 0.39, "LAK": 0.43, "HSE06": 0.39}, {"member": "cell 6, site 78, In 35 (5 O)", "note": "Its form leaves a lasting rearrangement of the film."}, {"member": "cell 7, site 129, In 2 (4 O)", "note": "Its form leaves a lasting rearrangement of the film.", "r²SCAN": 0.34, "LAK": 0.33}, {"member": "cell 7, site 157, In 25 (5 O)", "note": "Its form leaves a lasting rearrangement of the film.", "r²SCAN": 0.28, "LAK": 0.28}, {"member": "cell 7, site 78, In 68 (6 O)", "r²SCAN": 0.4, "LAK": 0.43, "HSE06": 0.4}, {"member": "cell 7, site 91, In 9 (5 O)"}]}, {"quantity": "the O 1s shift of the most changed O within 4 Å at charge 0, with the hole, in eV", "methods_and_checks": ["Plane-wave PAW DFT in VASP 6.6.1, with the potentials In_d, Ga_d_GW, Zn, O and H, at 450 eV, in a periodic amorphous cell of about 72 metal atoms, made self-consistent at the one k-point (¼, ¼, ¼). Each run begins with a rough one in PBEsol, which in a charged cell gives a BRMIX warning, as it starts from neutral atoms. Every run is a single point at a structure that r²SCAN relaxed in our DFT code, in a cell that a learned potential had quenched. A defect's structure is a minimum from a search about one site. It needn't be the lowest there, nor its charge the stable one. The cell has one defect for about 100 O, and a uniform background cancels any charge. Its O are matched to the perfect film's by the least movement, which also names any vacant site, and a distance from the defect is from the nearest of that site and its H. r²SCAN and LAK are meta-GGAs, and HSE06 is a screened hybrid. A shift is a core electron's binding energy, as XPS sees it, less its element's mean in the perfect cell. An initial-state shift has no hole, and is that of the depth of r²SCAN's 1s level, for the metals too. A shift with the hole comes from the cost in total energy of taking an electron from one atom's O 1s, In 3d, Ga 2p or Zn 2p shell and out of the cell, while the valence electrons relax, without spin, and the atoms and the other core electrons are held. That cost less the 1s level's depth is set against its mean over eight O, or two atoms of that metal, drawn at random from the perfect cell, and the difference is added to the initial-state shift. A defect's cell is aligned with the perfect one on the levels of the half of the atoms that lie furthest from the defect. The atoms described are any hydroxyl's O, the nearest metal to any H on metal and, where electrons are trapped, the nearby metal or pair of metals whose spheres gain most s electrons in r²SCAN. Beside an H, those must also match the metals that hold the electrons in our DFT code. If that leaves no O or no metal, the most changed one is added, which is that within 4 Å whose 1s level the defect moves most, up or down. In, Ga and Zn count as bonded to O within 2.65, 2.35 and 2.5 Å, and to H within 2.45, 2.2 and 2.25, and H to O within 1.3. An initial-state shift can have the wrong sign beside a defect: in our first 450 or so defects, r²SCAN's hole added 0.4 to 1.0 eV at a hydroxyl, and took 0.3 to 1.0 eV from a metal with trapped electrons, 0.2 ± 0.1 from a hydride's metal and 0.1 ± 0.2 from an O beside a vacancy. Beside a charged defect that was alone, with no free carriers, the shifts would be roughly 0.2 eV higher for each positive charge and lower for each negative one, which can be 100% of them, and that isn't added. The few drawn atoms leave the zero of the shifts with a hole unsure by about 0.04 eV, or 8% of a shift of 0.5 eV. In five defects' cells, a cutoff of 600 eV or four k-points moved r²SCAN's shifts by at most 0.01 eV, or 2% of their mean size. Between gases, such shifts were within about 5% of those of PySCF with all electrons, though each metal had only two or three gases. No larger cell was tried, and no second code has repeated a film. Against hydroxyls' measured O 1s shifts in eight crystalline hydroxides and oxyhydroxides, r²SCAN's were 14% (0.16 eV) off on average, mostly too small, which passes our bar of 25%. LAK's and HSE06's were 12% off. In amorphous InGaZnO₄, ZnGa₂O₄ and ZnAl₂O₄, seven separations of O 1s from a metal's line, less the same in that metal's own oxide, were 92% (0.23 eV) off in r²SCAN, which misses that bar, though the sources themselves scatter by 0.1 to 0.3 eV. The shifts of metal–metal bonds in GaSe and InSe had the right sign and were 33% too small, but are too few for a test. No shift at a vacancy or a hydride was checked."], "members": [{"r²SCAN": 0.46, "HSE06": 0.48}, {"note": "Its form is shallow in r²SCAN, and may ionise in a larger cell. Its form relaxes to another structure in HSE06."}, {"r²SCAN": 0.31, "LAK": 0.33, "HSE06": 0.31}, {"member": "cell 2, site 152, O 112 (In3)", "note": "Its form is shallow in r²SCAN, and may ionise in a larger cell.", "r²SCAN": 0.33, "LAK": 0.29, "HSE06": 0.32}, {"member": "cell 2, site 161, O 73 (In3)", "note": "Its form is shallow in r²SCAN, and may ionise in a larger cell.", "r²SCAN": 0.28, "LAK": 0.26, "HSE06": 0.29}, {"member": "cell 2, site 78, O 167 (In4)", "note": "Its form is shallow in r²SCAN, and may ionise in a larger cell.", "r²SCAN": -0.04, "LAK": -0.06, "HSE06": -0.09}, {"member": "cell 3, site 100, O 81 (In3)", "note": "Its form is shallow in r²SCAN, and may ionise in a larger cell.", "r²SCAN": -0.17}, {"member": "cell 3, site 165, O 98 (In3)", "note": "Its form is shallow in r²SCAN, and may ionise in a larger cell. Its form leaves a lasting rearrangement of the film. Its form relaxes to another structure in HSE06.", "r²SCAN": -0.34, "LAK": -0.33, "HSE06": -0.34}, {"member": "cell 3, site 75, O 108 (In4)", "note": "Its form is shallow in r²SCAN, and may ionise in a larger cell. Its form leaves a lasting rearrangement of the film.", "r²SCAN": -0.25, "LAK": -0.23, "HSE06": -0.25}, {"member": "cell 4, site 104, O 168 (In4)", "note": "Its form is shallow in r²SCAN, and may ionise in a larger cell.", "r²SCAN": 0.29, "LAK": 0.3, "HSE06": 0.28}, {"LAK": -0.2}, {"r²SCAN": 0.36, "LAK": 0.36, "HSE06": 0.36}, {"member": "cell 5, site 125, O 155 (In4)", "note": "Its form is shallow in r²SCAN, and may ionise in a larger cell.", "r²SCAN": -0.25, "LAK": -0.33, "HSE06": -0.33}, {"note": "Its form relaxes to another structure in HSE06.", "r²SCAN": -0.3, "LAK": -0.31, "HSE06": -0.34}, {"member": "cell 6, site 162, O 100 (In3)", "note": "Its form is shallow in r²SCAN, and may ionise in a larger cell. Its form relaxes to another structure in HSE06.", "r²SCAN": -0.2}, {"note": "Its form is shallow in r²SCAN, and may ionise in a larger cell. Its form relaxes to another structure in HSE06.", "r²SCAN": 0.3, "HSE06": 0.26}, {"member": "cell 6, site 78, O 119 (In4)", "r²SCAN": 0.54, "LAK": 0.53, "HSE06": 0.55}, {"note": "Its form is shallow in r²SCAN, and may ionise in a larger cell.", "r²SCAN": -0.07, "LAK": -0.1}, {"member": "cell 7, site 157, O 96 (In4)", "note": "Its form is shallow in r²SCAN, and may ionise in a larger cell. Its form leaves a lasting rearrangement of the film.", "LAK": 0.17}, {"member": "cell 7, site 78, O 96 (In4)", "note": "Its form is shallow in r²SCAN, and may ionise in a larger cell. Its form leaves a lasting rearrangement of the film."}, {"member": "cell 7, site 91, O 103 (In4)", "note": "Its form is shallow in r²SCAN, and may ionise in a larger cell.", "r²SCAN": -0.02, "LAK": -0.04, "HSE06": -0.06}]}, {"quantity": "the O 1s shift of the most changed O within 4 Å at charge +2, with the hole, in eV", "methods_and_checks": ["Plane-wave PAW DFT in VASP 6.6.1, with the potentials In_d, Ga_d_GW, Zn, O and H, at 450 eV, in a periodic amorphous cell of about 72 metal atoms, made self-consistent at the one k-point (¼, ¼, ¼). Each run begins with a rough one in PBEsol, which in a charged cell gives a BRMIX warning, as it starts from neutral atoms. Every run is a single point at a structure that r²SCAN relaxed in our DFT code, in a cell that a learned potential had quenched. A defect's structure is a minimum from a search about one site. It needn't be the lowest there, nor its charge the stable one. The cell has one defect for about 100 O, and a uniform background cancels any charge. Its O are matched to the perfect film's by the least movement, which also names any vacant site, and a distance from the defect is from the nearest of that site and its H. r²SCAN and LAK are meta-GGAs, and HSE06 is a screened hybrid. A shift is a core electron's binding energy, as XPS sees it, less its element's mean in the perfect cell. An initial-state shift has no hole, and is that of the depth of r²SCAN's 1s level, for the metals too. A shift with the hole comes from the cost in total energy of taking an electron from one atom's O 1s, In 3d, Ga 2p or Zn 2p shell and out of the cell, while the valence electrons relax, without spin, and the atoms and the other core electrons are held. That cost less the 1s level's depth is set against its mean over eight O, or two atoms of that metal, drawn at random from the perfect cell, and the difference is added to the initial-state shift. A defect's cell is aligned with the perfect one on the levels of the half of the atoms that lie furthest from the defect. The atoms described are any hydroxyl's O, the nearest metal to any H on metal and, where electrons are trapped, the nearby metal or pair of metals whose spheres gain most s electrons in r²SCAN. Beside an H, those must also match the metals that hold the electrons in our DFT code. If that leaves no O or no metal, the most changed one is added, which is that within 4 Å whose 1s level the defect moves most, up or down. In, Ga and Zn count as bonded to O within 2.65, 2.35 and 2.5 Å, and to H within 2.45, 2.2 and 2.25, and H to O within 1.3. An initial-state shift can have the wrong sign beside a defect: in our first 450 or so defects, r²SCAN's hole added 0.4 to 1.0 eV at a hydroxyl, and took 0.3 to 1.0 eV from a metal with trapped electrons, 0.2 ± 0.1 from a hydride's metal and 0.1 ± 0.2 from an O beside a vacancy. Beside a charged defect that was alone, with no free carriers, the shifts would be roughly 0.2 eV higher for each positive charge and lower for each negative one, which can be 100% of them, and that isn't added. The few drawn atoms leave the zero of the shifts with a hole unsure by about 0.04 eV, or 8% of a shift of 0.5 eV. In five defects' cells, a cutoff of 600 eV or four k-points moved r²SCAN's shifts by at most 0.01 eV, or 2% of their mean size. Between gases, such shifts were within about 5% of those of PySCF with all electrons, though each metal had only two or three gases. No larger cell was tried, and no second code has repeated a film. Against hydroxyls' measured O 1s shifts in eight crystalline hydroxides and oxyhydroxides, r²SCAN's were 14% (0.16 eV) off on average, mostly too small, which passes our bar of 25%. LAK's and HSE06's were 12% off. In amorphous InGaZnO₄, ZnGa₂O₄ and ZnAl₂O₄, seven separations of O 1s from a metal's line, less the same in that metal's own oxide, were 92% (0.23 eV) off in r²SCAN, which misses that bar, though the sources themselves scatter by 0.1 to 0.3 eV. The shifts of metal–metal bonds in GaSe and InSe had the right sign and were 33% too small, but are too few for a test. No shift at a vacancy or a hydride was checked."], "members": [{"note": "Its form leaves a lasting rearrangement of the film."}, {"member": "cell 1, site 163, O 100 (In3)", "note": "Its form leaves a lasting rearrangement of the film.", "LAK": 0.38}, {"member": "cell 1, site 90, O 73 (In4)", "note": "Its form leaves a lasting rearrangement of the film.", "r²SCAN": 0.43, "LAK": 0.47, "HSE06": 0.43}, {"note": "Its form leaves a lasting rearrangement of the film."}, {"member": "cell 2, site 152, O 112 (In3)", "LAK": 0.58, "HSE06": 0.59}, {"member": "cell 2, site 161, O 73 (In3)", "r²SCAN": 0.52, "LAK": 0.53}, {"member": "cell 2, site 78, O 167 (In4)", "r²SCAN": 0.22, "LAK": 0.25, "HSE06": 0.23}, {"member": "cell 3, site 100, O 122 (In3)", "r²SCAN": 0.04, "LAK": 0.05, "HSE06": 0.06}, {"member": "cell 3, site 153, O 105 (In3)", "r²SCAN": 0.0, "LAK": 0.01, "HSE06": 0.01}, {"member": "cell 3, site 165, O 98 (In3)", "note": "Its form leaves a lasting rearrangement of the film.", "r²SCAN": -0.34, "LAK": -0.32, "HSE06": -0.34}, {"member": "cell 3, site 75, O 163 (In4)", "note": "Its form leaves a lasting rearrangement of the film.", "r²SCAN": 1.05, "LAK": 1.08, "HSE06": 1.1}, {"member": "cell 4, site 104, O 176 (In4)", "r²SCAN": 0.6, "LAK": 0.65, "HSE06": 0.63}, {"note": "Its form leaves a lasting rearrangement of the film. Its form relaxes to another structure in HSE06."}, {"member": "cell 4, site 143, O 85 (In3)", "r²SCAN": -0.54, "LAK": -0.51}, {"note": "Its form lies over another that a wider search found at its site.", "r²SCAN": 0.81}, {"member": "cell 5, site 125, O 155 (In4)", "note": "Its form lies over another that a wider search found at its site.", "r²SCAN": 0.1, "LAK": 0.1}, {"member": "cell 5, site 125, from a later search, O 143 (In3)", "r²SCAN": 0.32, "HSE06": 0.33}, {"member": "cell 5, site 128, O 154 (In4)", "r²SCAN": 1.2, "LAK": 1.25, "HSE06": 1.27}, {"member": "cell 5, site 153, O 178 (In3)", "r²SCAN": 0.22}, {"member": "cell 5, site 174, O 131 (In5)", "r²SCAN": 0.39, "LAK": 0.42, "HSE06": 0.41}, {"r²SCAN": 0.29, "LAK": 0.33, "HSE06": 0.3}, {"member": "cell 6, site 162, O 162 (In3)", "r²SCAN": 0.2}, {"member": "cell 6, site 176, O 101 (In4)", "r²SCAN": 0.34, "HSE06": 0.36}, {"note": "Its form leaves a lasting rearrangement of the film."}, {"member": "cell 7, site 129, O 77 (In3)", "note": "Its form leaves a lasting rearrangement of the film.", "r²SCAN": 0.55, "LAK": 0.6, "HSE06": 0.58}, {"member": "cell 7, site 157, O 81 (In3)", "note": "Its form leaves a lasting rearrangement of the film.", "LAK": 0.58, "HSE06": 0.6}, {"r²SCAN": 0.28, "LAK": 0.29, "HSE06": 0.31}, {"r²SCAN": -0.32, "LAK": -0.31, "HSE06": -0.33}]}]}